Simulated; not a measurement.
{"series": "β-Hydride elimination from X in ZrCpX3, in the gas", "what_changes": "the ligand X", "about": "These values are gathered from the members' own records, and the series may have further members that aren't given here. A pair of members is compared in the methods that have both. The methods disagree on it if two put it in opposite orders, each by more than any stated margin, and it's otherwise too close to tell if one is within that margin. Signs are counted likewise. A percentage is null where the mean size is within the margin. Agreement between methods doesn't show that they're right.", "quantities": [{"quantity": "the reaction's enthalpy at 298 K, in kJ/mol", "methods_and_checks": ["Single points, in Gaussian bases, on PBE0-D3(BJ) structures, with shared vibrational and spin–orbit terms. CCSD(T) is in a triple-zeta basis, with MP2's correction to quadruple zeta. A member may never have been made. The check that follows covers only the members that are marked as within it. On 16 measured enthalpies of reductive elimination (of H2, CH4, SiH4 or a halogen, mostly from groups 13 and 14), ωB97M-V is off by a mean of 11 kJ/mol (3.7%), and passes the marks that were set beforehand."], "members": [{"member": "ZrCp(NMe2)3 (X = NMe2, dimethylamido)", "ωB97M-V": 176.2, "PBE0-D3(BJ)": 188.0, "r²SCAN-D4": 183.7, "ωB97M(2)": 179.6, "CCSD(T)": 177.3}, {"member": "ZrCp(OiPr)3 (X = OiPr, isopropoxo)", "ωB97M-V": 201.9, "PBE0-D3(BJ)": 206.2, "r²SCAN-D4": 205.4, "ωB97M(2)": 205.8}], "agreement": {"margin": 4.0, "all methods": {"on_each_member's_sign": {"agree": 2, "disagree": 0}, "on_each_pair's_order": {"agree": 1, "disagree": 0}}, "PBE0-D3(BJ) against ωB97M-V": {"on_each_member's_sign": {"agree": 2, "disagree": 0}, "on_each_pair's_order": {"agree": 1, "disagree": 0}, "mean_difference": 8.05, "mean_absolute_difference_as_percent_of_the_mean_size": 4.3, "mean_absolute_difference_in_changes_between_members_as_percent_of_their_mean_size": 29.2}, "r²SCAN-D4 against ωB97M-V": {"on_each_member's_sign": {"agree": 2, "disagree": 0}, "on_each_pair's_order": {"agree": 1, "disagree": 0}, "mean_difference": 5.5, "mean_absolute_difference_as_percent_of_the_mean_size": 2.9, "mean_absolute_difference_in_changes_between_members_as_percent_of_their_mean_size": 15.6}, "ωB97M(2) against ωB97M-V": {"on_each_member's_sign": {"agree": 2, "disagree": 0}, "on_each_pair's_order": {"agree": 1, "disagree": 0}, "mean_difference": 3.65, "mean_absolute_difference_as_percent_of_the_mean_size": 1.9, "mean_absolute_difference_in_changes_between_members_as_percent_of_their_mean_size": 1.9}}}, {"quantity": "the saddle point's enthalpy over the separate reactants at 298 K, in kJ/mol", "methods_and_checks": ["Single points, in Gaussian bases, on PBE0-D3(BJ) structures, with shared vibrational and spin–orbit terms. CCSD(T) is in a triple-zeta basis, with MP2's correction to quadruple zeta. A member may never have been made. The check that follows covers only the members that are marked as within it. A check on 9 measured activation energies (of β-hydride elimination from alkyls of B, Al and Ga, and of the decay of SiH4, Si2H6 and GeH4) missed its marks, as only 5 gave a saddle in PBE0. With ωB97M-V added for such saddles, 9 of the same cases give one, and ωB97M-V is off by a mean of 10 kJ/mol (6.3%), and most on Si2H6, whose saddle lies under its products. Its changes between like molecules are 83% off, and too few are clear for a verdict."], "members": [{"member": "ZrCp(NMe2)3 (X = NMe2, dimethylamido)", "ωB97M-V": 181.8, "PBE0-D3(BJ)": 193.6, "r²SCAN-D4": 184.5, "ωB97M(2)": 184.4, "CCSD(T)": 181.4}, {"member": "ZrCp(OiPr)3 (X = OiPr, isopropoxo)", "note": "In enthalpy the saddle lies below the separate products, so parting those takes more than this barrier.", "ωB97M-V": 186.9, "PBE0-D3(BJ)": 194.2, "r²SCAN-D4": 187.4, "ωB97M(2)": 193.2}], "agreement": {"margin": 4.0, "all methods": {"on_each_member's_sign": {"agree": 2, "disagree": 0}, "on_each_pair's_order": {"agree": 0, "disagree": 0, "too_close_to_tell": 1}}, "PBE0-D3(BJ) against ωB97M-V": {"on_each_member's_sign": {"agree": 2, "disagree": 0}, "on_each_pair's_order": {"agree": 0, "disagree": 0, "too_close_to_tell": 1}, "mean_difference": 9.55, "mean_absolute_difference_as_percent_of_the_mean_size": 5.2, "mean_absolute_difference_in_changes_between_members_as_percent_of_their_mean_size": 88.2}, "r²SCAN-D4 against ωB97M-V": {"on_each_member's_sign": {"agree": 2, "disagree": 0}, "on_each_pair's_order": {"agree": 0, "disagree": 0, "too_close_to_tell": 1}, "mean_difference": 1.6, "mean_absolute_difference_as_percent_of_the_mean_size": 0.9, "mean_absolute_difference_in_changes_between_members_as_percent_of_their_mean_size": 43.1}, "ωB97M(2) against ωB97M-V": {"on_each_member's_sign": {"agree": 2, "disagree": 0}, "on_each_pair's_order": {"agree": 1, "disagree": 0}, "mean_difference": 4.45, "mean_absolute_difference_as_percent_of_the_mean_size": 2.4, "mean_absolute_difference_in_changes_between_members_as_percent_of_their_mean_size": 72.5}}}]}